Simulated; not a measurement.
{"formula": "BaRu2O8", "space_group": "C2/m", "property": "magnetic ordering temperature, exchange couplings and magnons", "method": {"name": "r²SCAN linear response, with a classical Monte Carlo", "program": "The DFT code and UppASD 6.0.2"}, "notes": ["These values belong to the calculated collinear order, which may well not be the real one, and another order would have others.", "The spins are turned slightly, with all the electrons free to relax, and the energy is mapped on E = −Σ J e·e over pairs of unit vectors, so a positive J favours parallel spins.", "The Curie–Weiss temperature is much rougher than an ordering temperature, and can have the wrong sign where couplings compete.", "A coupling's neighbours are the number of such pairs that an atom of its first site has, on average.", "An element's sites are numbered as they come in the structure.", "The remaining notes are on the crystal's structure and ground state.", "Without a U, r²SCAN can turn an insulating oxide or halide with moments into a metal.", "r²SCAN can give a metal moments that are too large, or that the real one lacks, and can choose the wrong order."], "caution": "Some of these results are doubtful; see the notes after them.", "structure": {"cell": {"a": 10.806, "b": 5.318, "c": 6.742, "beta": 111.63}, "sites": [["Ba", "2a", 0, 0, 0], ["Ru", "4i", 0.2115, 0, 0.694], ["O", "4i", 0.1666, 0, 0.4193], ["O", "4i", 0.3828, 0, 0.8186], ["O", "8j", 0.1442, 0.2507, 0.7802]], "relaxed_in": "r²SCAN", "starting_structure": "a calculated one from the Alexandria database"}, "values": {"curie_temperature_K": 81, "mean_field_temperature_K": 122, "curie_weiss_temperature_K": 122, "model_keeps_the_order": true, "magnon_bandwidth_meV": 104, "spin_wave_stiffness_meV_Å2": 159, "exchange_stiffness_pJ_per_m": 0.71, "mean_spins_with_what_they_induce_μB": {"Ru": 1.0}, "chief_couplings": [{"pair": "Ru–Ru", "distance_Å": 4.03, "neighbours": 2, "J_meV": 5.72}, {"pair": "Ru–Ru", "distance_Å": 4.35, "neighbours": 1, "J_meV": 0.57}, {"pair": "Ru–Ru", "distance_Å": 4.72, "neighbours": 2, "J_meV": 5.15}, {"pair": "Ru–Ru", "distance_Å": 5.32, "neighbours": 2, "J_meV": 4.13}, {"pair": "Ru–Ru", "distance_Å": 6.02, "neighbours": 4, "J_meV": 0.25}, {"pair": "Ru–Ru", "distance_Å": 6.74, "neighbours": 2, "J_meV": -0.63}, {"pair": "Ru–Ru", "distance_Å": 7.2, "neighbours": 1, "J_meV": 2.36}]}, "ground_state": {"method": "r²SCAN", "program": "dft", "energy_above_hull_meV_per_atom": 100, "magnetic_order": "ferromagnetic", "kind_of_order_is_decided_in_this_method": false}, "notes_on_the_results": {"notes": ["An oxide or a halide without a gap is often a false metal, whose couplings can be far from the real crystal's.", "In this calculation it is a metal. The moment on O3 (0.12 μB) counts as induced, and not as a spin. Induced moments are by Hirshfeld's partitioning.", "All of one atom's couplings add up to: Ru +31.5 meV. The model fades them out between 12 and 24 Å, and each sum is of the faded ones, though the chief couplings are given whole.", "In the model this order is stable against every small turn, so no spiral, canting or other order lies lower.", "Moments this small change their size as they turn, which the model leaves out, so the temperatures may be wrong by a factor of two or more.", "The magnons are from linear spin-wave theory without anisotropy. Their stiffness is the geometric mean of three principal values that run from 43 to 330 meV Å². The higher magnons would be broadened by the electrons' spin flips. The model holds these small moments at a fixed size, so its magnons may be far off.", "The response is on a k-mesh of 540 points, with a smearing of 0.1 eV.", "A metal's distant couplings converge slowly. In our test on 142 metals of up to 16 atoms, by the force theorem, a k-mesh 1.5 times as fine, with the couplings faded out by 36 Å, changed the mean-field temperature by a median 1%. It changed those stiffnesses and magnon speeds that we would give as values by a median 3%, and one in ten by over 14%, and it reversed the order's stability against small turns in 9 of the metals.", "The remaining notes are on the crystal's structure and ground state.", "The magnetic order is undecided, since the lowest states are too close to rank with confidence.", "The ground state leaves out spin–orbit coupling, which is strong on Ru, and can change or remove the moments, and with them the order and any gap."]}, "run_times": {"this_property": ["r²SCAN single point (11 atoms, 100 k-points, spin-polarised, light settings): 8 s on 4 vCPUs (AMD EPYC).", "r²SCAN single point with exchange couplings (11 atoms, 540 k-points, spin-polarised): 10 min on 8 vCPUs (Intel Xeon).", "UppASD, classical Heisenberg Monte Carlo temperature scan with the model's ground state and spin waves (2 spins and 633 couplings per cell, supercells of some thousands of spins): 5.4 min on 2 vCPUs (Intel Xeon).", "Together these used 94 vCPU-minutes."]}}